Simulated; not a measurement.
{"formula": "NaMnPuCl6", "space_group": "P-31c", "property": "electric field gradients and quadrupole couplings", "method": {"name": "r²SCAN+U (U = 1.7 eV on Mn and 1 eV on Pu)", "program": "dft", "known_error": "In our tests on 74 crystals, none a known magnet or with a U, 83 quadrupole couplings lay typically 10% from the measured ones, but small ones can be far off, and in four salts with nearly degenerate d orbitals Fe's Mössbauer splittings were mostly 1.6 to 3 times too large."}, "notes": ["The gradients are for atoms at rest. Vzz is the tensor's principal value of largest size. A coupling is the size of eQVzz/h, for the isotope's tabulated quadrupole moment Q (Stone, IAEA, INDC(NDS)-0833, 2021).", "Spin–orbit coupling is left out, which can move the gradients at and beside Pu. In our tests it moved some heavy elements' by next to nothing, and Bi's in Bi₂Se₃ by over half.", "The remaining notes are on the crystal's structure and ground state.", "In our tests on five chlorides and bromides, the gap in r²SCAN with a U was up to 1.5 eV too narrow.", "With spin–orbit coupling a gap in r²SCAN+U is usually too narrow, so it needn't be nearer the real one than the gap without.", "r²SCAN+U can choose the wrong magnetic order, or give one to a crystal that really has none."], "caution": "The crystal's structure or ground state is in some doubt; see the notes after the results.", "structure": {"cell": {"a": 6.775, "c": 12.199}, "sites": [["Na", "2b", 0, 0, 0], ["Mn", "2c", "1/3", "2/3", 0.25], ["Pu", "2d", "2/3", "1/3", 0.25], ["Cl", "12i", 0.021, 0.36, 0.1304]], "relaxed_in": "r²SCAN+U (U = 1.7 eV on Mn and 1 eV on Pu)", "starting_structure": "a calculated one from the Alexandria database"}, "values": {"sites": {"Na": {"Vzz_1e21_V_per_m2": -0.032, "asymmetry": 0.48, "isotope": "23Na", "quadrupole_coupling_size_MHz": 0.08, "highest_NQR_line_MHz": 0.041}, "Mn": {"Vzz_1e21_V_per_m2": 0.13, "asymmetry": 0.55, "isotope": "55Mn", "quadrupole_coupling_size_MHz": 1.04, "highest_NQR_line_MHz": 0.296}, "Pu": {"Vzz_1e21_V_per_m2": null}, "Cl": {"Vzz_1e21_V_per_m2": -6.0, "asymmetry": 0.35, "Vzz_axis": "at 86° to its shortest bond (to Mn)", "isotope": "35Cl", "quadrupole_coupling_size_MHz": 11.9, "highest_NQR_line_MHz": 6.05}}}, "ground_state": {"method": "r²SCAN+U", "program": "dft", "energy_above_hull_meV_per_atom": 21, "magnetic_order": "antiferromagnetic"}, "notes_on_the_results": {"notes": ["In 10²¹ V/m², Vzz comes out as +15.9 (asymmetry 0.24) at Pu. That isn't given as a value, since the f shell may be partly filled, and this calculation can't be relied on for which of its orbitals are filled.", "By Löwdin's projections, Cl's p orbital along the axis of Vzz holds 1.90 electrons, and the two across it 1.82 each on average. These counts move charge from anions to cations, so they compare only between sites with like neighbours, and to about 0.03 electron. In our tests an imbalance of under 0.2 electron followed the gradient poorly.", "The gradients are those of the magnetic state, whose order, uneven filling of the orbitals or slight distortion can give a site a gradient or an asymmetry that the structure's symmetry forbids. Where it makes a site's atoms differ, the largest is given. Vzz runs from −6.00 to −5.56 at Cl. An NQR line leaves out the hyperfine field of that order, which would split it.", "The remaining notes are on the crystal's structure and ground state.", "The ground state's moments on plutonium are the spins alone, without the orbital moments that spin–orbit coupling brings. The real moments on plutonium, and their order, may be quite different, or they may vanish.", "An order of the f orbitals strains the crystal by up to 0.4%, which is averaged out in the structure that is given.", "The electrons with a U may settle in several states, and this is the lowest that a search found in this cell."]}, "run_times": {"this_property": ["r²SCAN+U single point with electric field gradients (18 atoms, 75 k-points, spin-polarised): 48 s on 16 vCPUs (AMD EPYC).", "r²SCAN+U single point (18 atoms, 75 k-points, spin-polarised): 72 s on 16 vCPUs (AMD EPYC).", "Together these used 32 vCPU-minutes."]}}